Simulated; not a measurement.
{"formula": "Hf2RhCu", "space_group": "P4/mmm", "property": "orbital make-up of the electronic states", "method": {"name": "r²SCAN, with Löwdin's projections of the states", "program": "our DFT code", "known_error": "In our tests on 61 crystals, our DFT code and VASP agreed within 0.05 eV on a centre and 1 point on a share nine times in ten, but another choice of orbitals often changes a share by 10 to 60% of itself, and typically moves a centre by 0.1 eV, or by 0.3 for an early metal's d and 0.7 for a metal's p."}, "notes": ["Our DFT code projects the states on free atoms' orbitals, made orthogonal by Löwdin's method, and our own script averages over energy, so counts and shares are approximate.", "A shell's centre is the mean energy of the middle 80% of its filled states, over all its element's atoms, and its marks are the means around their 10% and 90% points. Its count includes its share of the bonds, so a formally empty shell has one too.", "Energies are from the Fermi level, and states are counted down to −12 eV, or −17 for Hf 5d. A shell may have gaps between its marks, so its centre is a mean and needn't be a level. Weight in a distant band can pull a mark far out, and the centre too.", "Densities of states are of both spins, and are converged to about 5%, except beside narrow peaks and in dips. Those at the Fermi level are averaged over about 0.1 eV, so beside a steep edge they take in its tail.", "The rest of the states lies in shells that aren't named, such as most elements' outer s, or in no orbital, as between the atoms. Most metals' empty p shells aren't projected on, so their neighbours' counts and shares take in part of that weight.", "These states are calculated without spin–orbit coupling, which would split Hf 5d."], "values": {"filled_shells": {"Hf 5d": {"electrons_per_atom": 3.0, "centre_eV": -2.72, "lower_mark_eV": -5.0, "upper_mark_eV": -0.3}, "Rh 4d": {"electrons_per_atom": 8.2, "centre_eV": -3.39, "lower_mark_eV": -4.7, "upper_mark_eV": -1.9}, "Cu 3d": {"electrons_per_atom": 9.6, "centre_eV": -3.54, "lower_mark_eV": -4.3, "upper_mark_eV": -2.5}}, "states_at_the_fermi_level_per_eV_per_atom": 0.74, "mean_states_per_eV_per_atom_in_ranges_from_the_fermi_level": {"−1.5 to 0 eV": 0.61, "−0.3 to 0 eV": 0.73, "0 to 0.3 eV": 0.79, "0 to 1.5 eV": 0.93}, "shares_at_the_fermi_level_percent": {"Hf 5d": 64, "Rh 4d": 13, "Cu 3d": 6, "the rest": 16}, "states_at_the_fermi_level_per_eV_per_atom_of_its_element": {"Hf 5d": 0.96, "Rh 4d": 0.39, "Cu 3d": 0.19}}, "structure": {"cell": {"a": 4.591, "c": 3.226}, "sites": [["Hf", "2e", 0, 0.5, 0.5], ["Rh", "1a", 0, 0, 0], ["Cu", "1c", 0.5, 0.5, 0]], "relaxed_in": "r²SCAN", "starting_structure": "a calculated one from the Alexandria database"}, "ground_state": {"method": "r²SCAN", "program": "our DFT code", "energy_above_hull_meV_per_atom": 61, "magnetic_order": "none"}, "notes_on_the_results": {"notes": ["Within 1.5 eV of the Fermi level the density of states, per eV and atom and averaged over about 0.1 eV, is highest (1.41) at +1.35 eV. Within 1.5 eV of the Fermi level it is lowest (0.49) at −1.15 eV."]}, "run_times": {"this_property": ["Our DFT code, r²SCAN single point with density of states (4 atoms, 704 k-points, 3,920-point k-mesh for the density of states): 32 s on 4 vCPUs (AMD EPYC)."]}}